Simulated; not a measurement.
{"formula": "Sc0.733Y0.267Si", "space_group": "Cmcm", "property": "random alloy", "of": {"alloy": "Sc1-xYxSi", "x": 0.267}, "method": {"name": "r²SCAN on a special quasirandom cell of 60 atoms, at 0 K and without the entropy of mixing", "program": "The DFT code, and icet 4.0 for the arrangement", "known_error": "We have no test on such alloys, and in our tests on eight alloys of two metals, the mixing energy missed the measured or fitted one by 17 meV per atom on average, and by 48 in Cu–Au."}, "notes": ["Neither end member was found to have moments, and the cell was calculated without spin.", "The formation energy is relative to hcp Sc (ferromagnetic in r²SCAN, unlike the real metal; the moments lower that metal by about 40 meV per Sc atom), hcp Y (ferromagnetic in r²SCAN, unlike the real metal; the moments lower that metal by about 40 meV per Y atom) and diamond Si."], "values": {"mixing_energy_meV_per_atom": 24.3, "interaction_parameter_eV_per_shared_site": 0.248, "formation_energy_eV_per_atom": -0.854, "density_g_per_cm3": 3.69, "volume_Å3_per_atom": 19.09, "volume_above_vegards_law_percent": 0.4}, "structure": {"cell": {"a": 4.079, "b": 10.089, "c": 3.712}, "sites": [[{"Sc": 0.733, "Y": 0.267}, "4c", 0, 0.1393, 0.25], ["Si", "4c", 0, 0.4207, 0.25]], "relaxed_in": "r²SCAN", "starting_structure": "one between the relaxed ScSi and YSi, both begun in the structure of ScSi, which is a calculated one from the Materials Project"}, "ground_state": {"method": "r²SCAN", "program": "dft", "energy_above_hull_meV_per_atom": 24}, "notes_on_the_results": {"notes": ["The mixing energy takes the end members on the cell's own k-points, and would be 24.2 meV per atom with them on their usual meshes. In our tests on small cells of metals, the k-points left errors of up to 4 meV per atom in the mixing energy.", "The structure is the supercell's average, in ScSi's symmetry, and the atoms lie up to 0.12 Å from its sites. A learned potential took the relaxation's first steps, and DFT finished it."]}, "run_times": {"this_property": ["r²SCAN single point, 12 runs: from 4 s (4 atoms, 144 k-points, spin-polarised) to 20 s (8 atoms, 270 k-points, spin-polarised, light settings) on 4 vCPUs, summing to 99 s.", "r²SCAN relaxation, 2 runs (4 atoms): 7 s (480 k-points, 6 steps) and 33 s (2,880 k-points, 5 steps) on 4 vCPUs (Intel Xeon).", "r²SCAN single point with band energies (4 atoms, 560 k-points, bands at 491 k-points): 6 s on 4 vCPUs (AMD EPYC 9R45).", "The learned potential PET-MAD, first guess at the structure, which DFT may not use (4 atoms): 7 s on 4 vCPUs (AMD EPYC).", "r²SCAN single point, 10 runs: from 4 s (4 atoms, 120 k-points, spin-polarised) to 16 s (8 atoms, 210 k-points, spin-polarised, light settings) on 4 vCPUs (Intel Xeon), summing to 84 s.", "r²SCAN single point, 5 runs: from 7 s (8 atoms, 256 k-points, spin-polarised, light settings) to 2.5 min (60 atoms, 90 k-points) on 16 vCPUs (Intel Xeon), summing to 3.0 min.", "r²SCAN relaxation (4 atoms, 448 k-points, 6 steps): 10 s on 4 vCPUs (Intel Xeon).", "r²SCAN relaxation, 2 runs (5 steps): 15 s (4 atoms, 2,496 k-points) and 2.2 min (60 atoms, 48 k-points) on 16 vCPUs (Intel Xeon).", "r²SCAN single point with band energies (4 atoms, 480 k-points, bands at 401 k-points): 11 s on 4 vCPUs (Intel Xeon).", "The learned potential PET-MAD, relaxations of the shaken end members, with the choice of their supercell (60 atoms): 20 s on 4 vCPUs (AMD EPYC).", "icet and the learned potential PET-MAD, search for a special quasirandom structure, and its relaxation to start DFT from (60 atoms): 24 s on 4 vCPUs (AMD EPYC).", "Together these used 1.8 vCPU-hours.", "Its runs, timed or not, include those on its pure end members."]}}